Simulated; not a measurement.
{"material": "amorphous SiO₂/largely crystalline HfO₂ with an oxide layer of 50% Ag and 50% Ge", "family": "dipole layers between amorphous silica and largely crystalline hafnia", "design": {"dopant": "Ag", "codopant": "Ge", "share": 50}, "added_cations_1e14_per_cm2": {"Ag": 3.63, "Ge": 3.63}, "method": "Learned potentials made this structure. NEP89 quenched the two films, and PET-MAD relaxed them, and then, with every mass set to 25 u, melted the middle of the stack at 5000 K, held it at 3200 K for 4.5 ps, cooled it to 1400 K in 9 ps and then to 100 K, and relaxed it. r²SCAN at 500 eV (PAW, Γ point, dipole correction) then relaxed it for up to 12 steps, towards 0.12 eV/Å. Atoms tagged 0 stayed where the potentials put them, and those tagged 2 moved as one body. The undoped stacks' and crystalline oxides' values were calculated beforehand in the DFT code, with the same PAW files. A threshold shift is the vacuum step of a blank, which is the same stack with a layer of HfO₂, less this stack's.", "check_against_measurements": "This method missed its check: for six elements, differences between mean shifts were 0.32 V off, where 0.25 was allowed and predicting no change gives 0.44. That supports a large change's direction, and not its size. The other quantities are unchecked. No measured shift was compared for Ag. No measured shift was compared for Ge.", "limits": "There is no silicon channel, gate metal or fixed charge, and the layer was put at the interface by hand. The potentials have no explicit long-range electrostatics. PET-MAD's energies favour large dipoles more than r²SCAN's do, so it probably exaggerates differences between layers. The slab's free faces can set its gap. The melt's height is fixed by an assumed volume for each oxide, which the added thickness mostly repeats.", "note": "This is one small glass. Its step scatters from glass to glass by 0.6 to 1.2 V, depending on the layer, so only the mean of many is a prediction. A state's shares are as the DFT code divides it among the atoms, and another division would give other shares.", "zero_of_the_shifts": "The blank only adds HfO₂ to HfO₂, which should shift nothing, yet its vacuum step lies 0.26 ± 0.05 V from that of the stack with no layer, for an unknown cause. So the zero of these shifts is unsure by about that much, and those from the blank were mostly more negative than the measured ones.", "threshold_shift_of_all_cells_V": {"mean": -0.768, "standard_error": 0.079, "cells": 123, "mean_from_the_stack_with_no_layer": -0.512}, "r2SCAN": {"vacuum_step_hafnia_less_silica_eV": -1.69, "slab_gap_eV": 0.321, "highest_filled_state_shares": {"Si": 0.02, "O": 0.47, "Hf": 0.01, "Ag": 0.4, "Ge": 0.11}, "lowest_empty_state_shares": {"Si": 0.02, "O": 0.49, "Hf": 0.01, "Ag": 0.4, "Ge": 0.08}, "threshold_shift_V": 0.442, "largest_force_left_eV_per_angstrom": 0.397, "dopants": {"Ag": {"effective_coordination_number": 2.56, "oxygen_bond_angstrom": 2.246, "share_of_its_oxygens_on_Si": 0.56, "share_of_its_oxygens_on_Hf": 0.56}, "Ge": {"effective_coordination_number": 4.15, "oxygen_bond_angstrom": 1.8, "share_of_its_oxygens_on_Si": 0.19, "share_of_its_oxygens_on_Hf": 0.81}}, "Si_O_Si_bridges": 44, "oxygens_on_one_Si": 9, "O_O_bonds": 0}, "structure_from_the_learned_potentials": {"cell_angstrom": [10.5, 10.5, 29.0], "elements": "Si O O O O O O Si O Si O O Si O Si Si O O O O O O O Si O Si Si Si O Si O O Si O Si O O O Si Si O O O O O O Si Si O O O O O O Si Si O O O O O Si Si O O O O Si O Si O Si Hf O O Hf O O Hf Hf Hf O O Hf O O Hf O O O O O O Hf Hf O O Hf O O O O O O O O Hf O O Hf O O Hf Hf O O Hf O O O O O O Hf O Hf O O O Hf O O O Hf Hf Hf Hf O O O O O Hf Hf Ag O O Ge O O O Ge Ag Ge Ag O O O O Ge O Ag", "tags": "111010101010111010011001010101100011111010010110000111001101001101000001211112221112221121212212111211121112221221221211222121111212212121212222111111111111111111", "positions_angstrom": [[8.484, 3.006, 11.242], [3.076, 10.324, 11.055], [0.47, 9.282, 14.457], [4.388, 4.452, 6.231], [2.294, 7.949, 11.888], [7.135, 4.186, 6.164], [9.35, 1.71, 10.716], [8.097, 5.47, 6.539], [9.903, 3.781, 11.63], [2.338, 1.19, 5.975], [6.363, 1.387, 9.985], [5.652, 2.505, 7.608], [5.681, 7.416, 9.816], [7.042, 6.517, 10.029], [10.176, 7.898, 14.142], [0.326, 8.301, 8.6], [8.39, 9.681, 11.399], [5.387, 7.601, 8.208], [7.51, 8.94, 7.142], [6.192, 0.089, 12.342], [3.405, 9.296, 14.806], [2.685, 3.723, 7.943], [7.8, 0.941, 7.732], [0.27, 2.565, 10.828], [9.202, 10.196, 5.586], [6.046, 1.51, 11.59], [0.176, 9.542, 5.918], [4.428, 8.123, 14.906], [9.549, 5.746, 5.838], [3.069, 1.394, 11.575], [9.877, 7.798, 12.503], [5.148, 8.707, 5.946], [6.307, 1.23, 8.38], [0.181, 9.492, 7.532], [1.986, 9.169, 10.882], [7.704, 3.934, 10.204], [9.722, 8.16, 9.772], [4.465, 6.763, 10.65], [7.345, 5.156, 9.244], [5.132, 10.328, 6.203], [0.373, 6.577, 14.669], [1.743, 5.409, 6.003], [5.978, 4.854, 8.445], [4.332, 7.119, 13.598], [0.517, 6.892, 7.81], [3.222, 1.951, 9.895], [7.127, 7.646, 14.357], [0.481, 6.482, 6.236], [0.49, 7.967, 5.45], [2.345, 2.781, 5.518], [3.814, 0.568, 5.658], [6.057, 8.859, 10.434], [1.756, 8.619, 9.364], [4.146, 7.182, 16.254], [2.765, 4.144, 6.373], [6.256, 7.944, 6.878], [1.584, 2.306, 11.739], [6.942, 7.979, 12.763], [8.501, 5.274, 8.114], [3.881, 4.495, 15.225], [6.557, 0.323, 5.54], [7.849, 10.387, 6.471], [6.887, 9.237, 11.77], [0.543, 9.819, 11.31], [1.267, 0.123, 5.346], [0.792, 2.724, 9.323], [5.297, 0.058, 7.828], [2.272, 2.344, 8.688], [1.971, 1.234, 7.559], [5.749, 4.013, 7.054], [7.004, 6.656, 6.259], [9.745, 8.834, 11.282], [9.972, 2.148, 23.219], [7.021, 0.35, 20.047], [7.302, 2.108, 18.248], [0.361, 5.565, 19.448], [9.449, 9.015, 18.03], [3.574, 3.897, 23.646], [2.132, 7.396, 22.124], [4.722, 5.645, 23.212], [5.407, 5.338, 16.075], [3.926, 9.301, 18.21], [1.974, 5.402, 18.158], [9.97, 5.647, 23.228], [5.972, 5.646, 21.627], [6.014, 0.395, 23.593], [0.39, 2.154, 19.534], [1.856, 3.757, 19.983], [8.822, 7.399, 23.654], [2.511, 0.552, 16.715], [8.826, 0.404, 23.654], [1.489, 8.448, 17.762], [8.823, 3.896, 23.649], [4.721, 9.143, 23.218], [0.512, 9.004, 19.368], [0.722, 9.141, 21.642], [4.584, 7.369, 19.591], [8.095, 4.086, 17.822], [4.387, 5.272, 17.972], [0.765, 3.899, 23.592], [7.11, 7.363, 20.036], [7.071, 4.05, 19.874], [6.566, 3.805, 16.46], [3.25, 9.144, 21.83], [9.835, 7.339, 19.859], [2.858, 1.0, 13.269], [3.078, 7.372, 18.12], [8.501, 2.149, 21.83], [0.766, 0.398, 23.592], [7.387, 7.398, 22.121], [1.908, 0.396, 19.646], [3.574, 7.396, 23.645], [9.973, 9.147, 23.23], [5.73, 5.683, 19.559], [8.5, 9.15, 21.843], [3.246, 5.646, 21.829], [8.25, 0.216, 18.235], [0.728, 2.146, 21.637], [4.529, 3.992, 20.024], [9.794, 0.475, 19.553], [0.72, 5.65, 21.641], [3.253, 2.145, 21.836], [6.015, 3.902, 23.593], [5.755, 2.265, 19.547], [3.574, 0.394, 23.649], [5.573, 9.215, 19.513], [0.716, 1.801, 14.875], [4.603, 0.583, 19.552], [6.885, 5.934, 17.841], [7.388, 0.399, 22.126], [1.893, 7.381, 20.0], [8.499, 5.649, 21.84], [6.014, 7.392, 23.588], [8.339, 7.419, 18.424], [7.385, 3.899, 22.121], [1.908, 0.085, 14.836], [4.721, 2.146, 23.225], [6.92, 9.112, 18.047], [5.975, 2.152, 21.642], [9.738, 3.789, 19.475], [0.764, 7.398, 23.602], [5.975, 9.142, 21.636], [2.136, 3.895, 22.12], [2.137, 0.395, 22.122], [2.24, 4.503, 12.375], [9.227, 3.541, 16.25], [8.641, 8.008, 14.807], [3.455, 6.659, 12.128], [4.589, 2.099, 11.892], [9.125, 0.852, 16.6], [3.798, 2.43, 18.224], [10.27, 2.134, 16.254], [7.419, 3.054, 14.56], [3.19, 0.511, 18.312], [2.096, 5.571, 14.93], [7.269, 2.491, 12.242], [9.424, 5.759, 17.964], [0.813, 2.382, 17.665], [6.723, 6.138, 14.773], [3.197, 4.06, 18.737], [5.99, 8.594, 15.064], [3.358, 2.732, 14.365]]}, "structure_after_r2SCAN": {"cell_angstrom": [10.5, 10.5, 29.0], "elements": "Si O O O O O O Si O Si O O Si O Si Si O O O O O O O Si O Si Si Si O Si O O Si O Si O O O Si Si O O O O O O Si Si O O O O O O Si Si O O O O O Si Si O O O O Si O Si O Si Hf O O Hf O O Hf Hf Hf O O Hf O O Hf O O O O O O Hf Hf O O Hf O O O O O O O O Hf O O Hf O O Hf Hf O O Hf O O O O O O Hf O Hf O O O Hf O O O Hf Hf Hf Hf O O O O O Hf Hf Ag O O Ge O O O Ge Ag Ge Ag O O O O Ge O Ag", "tags": "111010101010111010011001010101100011111010010110000111001101001101000001211112221112221121212212111211121112221221221211222121111212212121212222111111111111111111", "positions_angstrom": [[8.476, 2.979, 11.209], [3.025, 10.362, 11.062], [0.376, 9.072, 14.38], [4.388, 4.452, 6.231], [2.284, 7.989, 11.867], [7.135, 4.186, 6.164], [9.329, 1.683, 10.667], [8.097, 5.47, 6.539], [9.918, 3.735, 11.621], [2.338, 1.19, 5.975], [6.366, 1.358, 9.986], [5.652, 2.505, 7.608], [5.626, 7.371, 9.793], [7.006, 6.512, 10.045], [10.071, 7.72, 14.042], [0.326, 8.301, 8.6], [8.327, 9.647, 11.333], [5.387, 7.601, 8.208], [7.51, 8.94, 7.142], [6.159, 0.066, 12.339], [3.365, 9.107, 14.449], [2.685, 3.723, 7.943], [7.8, 0.941, 7.732], [0.255, 2.505, 10.794], [9.202, 10.196, 5.586], [6.02, 1.486, 11.573], [0.176, 9.542, 5.918], [4.354, 7.912, 14.631], [9.549, 5.746, 5.838], [3.077, 1.442, 11.547], [9.789, 7.695, 12.41], [5.148, 8.707, 5.946], [6.307, 1.23, 8.38], [0.181, 9.492, 7.532], [1.942, 9.205, 10.866], [7.715, 3.952, 10.212], [9.703, 8.14, 9.744], [4.354, 6.647, 10.482], [7.341, 5.163, 9.239], [5.132, 10.328, 6.203], [0.276, 6.359, 14.516], [1.743, 5.409, 6.003], [5.978, 4.854, 8.445], [4.383, 6.966, 13.296], [0.517, 6.892, 7.81], [3.234, 1.974, 9.89], [7.062, 7.443, 14.222], [0.481, 6.482, 6.236], [0.49, 7.967, 5.45], [2.345, 2.781, 5.518], [3.814, 0.568, 5.658], [5.913, 8.813, 10.464], [1.744, 8.644, 9.363], [3.863, 6.908, 15.862], [2.765, 4.144, 6.373], [6.256, 7.944, 6.878], [1.57, 2.299, 11.716], [6.941, 7.945, 12.689], [8.501, 5.274, 8.114], [3.72, 4.33, 14.792], [6.557, 0.323, 5.54], [7.849, 10.387, 6.471], [6.827, 9.218, 11.726], [0.482, 9.795, 11.333], [1.267, 0.123, 5.346], [0.785, 2.717, 9.306], [5.297, 0.058, 7.828], [2.272, 2.344, 8.688], [1.971, 1.234, 7.559], [5.749, 4.013, 7.054], [7.004, 6.656, 6.259], [9.685, 8.804, 11.24], [9.832, 1.923, 22.818], [6.904, 0.109, 19.633], [7.224, 1.887, 17.892], [0.23, 5.36, 19.061], [9.317, 8.806, 17.638], [3.434, 3.672, 23.245], [1.992, 7.171, 21.723], [4.582, 5.42, 22.811], [5.319, 5.082, 15.744], [3.812, 9.088, 17.835], [1.843, 5.19, 17.756], [9.83, 5.422, 22.827], [5.832, 5.421, 21.226], [5.874, 0.17, 23.192], [0.249, 1.943, 19.161], [1.717, 3.535, 19.576], [8.682, 7.174, 23.253], [2.383, 0.366, 16.416], [8.686, 0.179, 23.253], [1.364, 8.29, 17.397], [8.683, 3.671, 23.248], [4.581, 8.918, 22.817], [0.344, 8.812, 18.991], [0.582, 8.916, 21.241], [4.443, 7.146, 19.216], [7.967, 3.882, 17.497], [4.259, 5.033, 17.582], [0.625, 3.674, 23.191], [6.976, 7.14, 19.617], [6.931, 3.842, 19.46], [6.346, 3.521, 16.175], [3.11, 8.919, 21.429], [9.694, 7.126, 19.448], [2.853, 1.002, 13.24], [2.908, 7.176, 17.815], [8.361, 1.924, 21.429], [0.626, 0.173, 23.191], [7.247, 7.173, 21.72], [1.777, 0.186, 19.293], [3.434, 7.171, 23.244], [9.833, 8.922, 22.828], [5.589, 5.471, 19.177], [8.36, 8.925, 21.442], [3.106, 5.421, 21.428], [8.107, -0.012, 17.84], [0.588, 1.922, 21.236], [4.395, 3.772, 19.648], [9.668, 0.271, 19.129], [0.58, 5.426, 21.24], [3.112, 1.92, 21.435], [5.875, 3.678, 23.192], [5.633, 2.047, 19.157], [3.434, 0.169, 23.248], [5.464, 8.985, 19.135], [0.565, 1.609, 14.508], [4.49, 0.359, 19.217], [6.737, 5.718, 17.423], [7.248, 0.174, 21.725], [1.733, 7.139, 19.593], [8.359, 5.424, 21.438], [5.874, 7.167, 23.187], [8.211, 7.204, 18.01], [7.245, 3.674, 21.72], [1.865, -0.166, 14.599], [4.581, 1.921, 22.824], [6.789, 8.886, 17.649], [5.835, 1.927, 21.241], [9.589, 3.559, 19.077], [0.624, 7.173, 23.201], [5.835, 8.917, 21.234], [1.996, 3.67, 21.719], [1.997, 0.17, 21.72], [1.669, 4.722, 12.192], [9.076, 3.338, 15.893], [8.565, 7.75, 14.759], [3.338, 6.579, 11.931], [4.589, 2.113, 11.889], [8.991, 0.623, 16.166], [3.678, 2.199, 17.859], [10.107, 1.934, 15.928], [7.313, 2.563, 14.437], [3.085, 0.29, 18.009], [2.109, 5.592, 14.708], [7.271, 2.436, 12.192], [9.295, 5.533, 17.585], [0.698, 2.194, 17.277], [6.667, 5.903, 14.486], [3.072, 3.834, 18.366], [5.897, 8.322, 14.982], [2.304, 2.842, 14.437]]}, "run_times": ["melt and quench of 2 cells with the learned potential PET-MAD, 64 runs (162 atoms): 2,078 to 6,622 s each on 4 vCPUs (AMD EPYC, Intel Xeon).", "r²SCAN relaxation, 127 runs (162 atoms): 109 to 910 s each on 16 vCPUs (AMD EPYC, Intel Xeon).", "HSE06 single point, 3 runs (162 atoms): 580 to 706 s each on 16 vCPUs (AMD EPYC)."]}